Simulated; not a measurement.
{"formula": "Nb2MnRh3", "space_group": "Cmmm", "property": "magnetic moments under pressure", "method": {"name": "r²SCAN, from cells of slightly less and more volume with the shape and atoms relaxed, at 0 K", "program": "dft", "known_error": "In our tests of r²SCAN on three strongly magnetic metals, the net moment's fall with pressure was within 12% of the measured one in two of them, but three times too small in YFe₂, and in 29 crystals whose d ln m/d ln V was 1 or more, another meta-GGA found no magnetic order in half, and typically differed by a factor of two in the rest."}, "notes": ["The remaining notes are on the crystal's structure and ground state.", "r²SCAN can give a metal moments that are too large, or that the real one lacks, and can choose the wrong order."], "structure": {"cell": {"a": 4.019, "b": 12.048, "c": 3.72}, "sites": [["Nb", "4i", 0, 0.3388, 0], ["Mn", "2a", 0, 0, 0], ["Rh", "2c", 0.5, 0, 0.5], ["Rh", "4j", 0, 0.1652, 0.5]], "relaxed_in": "r²SCAN", "starting_structure": "a calculated one from the Alexandria database"}, "values": {"log_moment_slope_with_log_volume": 1.37, "hydrostatic_bulk_modulus_GPa": 204}, "ground_state": {"method": "r²SCAN", "program": "dft", "energy_above_hull_meV_per_atom": 11, "magnetic_order": "ferromagnetic"}, "notes_on_the_results": {"notes": ["With 2% less and more volume (steps of 0.02 in ln V), and the shape and atoms relaxed, in the same magnetic order, the pressure changes by +4.26 and −3.91 GPa, which is a bulk modulus of 204 GPa. Each 1% of volume changes a by 0.48%, b by 0.38% and c by 0.14%.", "The integral of the spin density's size, which is 0.91 μB per atom, changes by −2.87% when squeezed and by +2.62% when stretched, so d ln m/d ln V is 1.37. The net moment changes by −0.042 and +0.042 μB per formula unit."]}, "run_times": {"this_property": ["r²SCAN relaxation in a fixed cell, 6 runs (6 atoms, 972 k-points, spin-polarised): from 10 s (2 steps) to 47 s (3 steps) on 16 vCPUs, summing to 2.4 min."]}}